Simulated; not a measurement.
{"formula": "Fe2SnBr8", "space_group": "C2/m", "property": "refractive index and optical absorption", "method": {"name": "r²SCAN+U+rVV10 by independent particles, moved to HSE06's gap, without excitons, local fields, phonons or spin–orbit coupling", "program": "dft", "known_error": "We have no test on magnets, and in our tests on 54 other crystals with direct gaps over 1.2 eV, it missed the refractive index measured below the gap by 3% on average."}, "notes": ["In a magnet one shift for all transitions is crude, and those within an ion's own shell, which colour many such crystals, are missing. Local fields would lower the index and the absorption most for light polarised perpendicular to its chains.", "The onsets share the error of HSE06's gap. In our tests on 44 magnetic insulators of 3d metals, HSE06 missed the measured gap, mostly an edge of absorption, by 0.7 eV on average, and was usually too wide.", "Coordinates of k are in the reciprocal axes of the conventional cell.", "The remaining notes are on the crystal's structure and ground state.", "In our tests on five chlorides and bromides, the gap in r²SCAN with a U was up to 1.5 eV too narrow.", "r²SCAN+U+rVV10 can choose the wrong magnetic order, or give one to a crystal that really has none."], "values": {"refractive_index_at_long_wavelengths": 2.14, "electronic_permittivity": 4.6, "refractive_index_at_589_nm": 2.64, "refractive_index_at_589_nm_by_polarisation": {"along b": 2.13, "at 6° from c": 3.0, "nearly perpendicular to the bc plane": 2.79}, "birefringence_at_long_wavelengths": 0.275, "birefringence_at_589_nm": 0.872, "abbe_number": null, "onset_of_direct_absorption_at_1_per_μm_eV": 1.91, "onset_above_band_gap_eV": 0.0, "onset_of_direct_absorption_at_10_per_μm_eV": 2.09, "direct_absorption_at_589_nm_per_μm": 11, "efficiency_of_an_ideal_solar_cell_0.5_μm_thick_by_direct_absorption_percent": 23.4}, "structure": {"cell": {"a": 13.889, "b": 7.886, "c": 6.655, "beta": 96.85}, "sites": [["Fe", "4i", 0.185, 0, 0.6314], ["Sn", "2a", 0, 0, 0], ["Br", "4i", 0.182, 0, 0.2743], ["Br", "4i", 0.3458, 0, 0.7662], ["Br", "8j", 0.0961, 0.2342, 0.7418]], "relaxed_in": "r²SCAN+U+rVV10 (U = 2.5 eV on Fe)", "starting_structure": "a calculated one, made by putting other elements into a structure from the Materials Project or the Crystallography Open Database and relaxing it with the learned potential PET-OMat"}, "ground_state": {"method": "r²SCAN+U+rVV10", "program": "dft", "energy_above_hull_meV_per_atom": 137, "magnetic_order": "antiferromagnetic"}, "notes_on_the_results": {"notes": ["Every transition is moved up by 0.61 eV, which makes the least direct gap 1.91 eV, as in HSE06. That is also its band gap.", "The transition across r²SCAN+U+rVV10's least direct gap, at the zone-boundary point k = (1, 0, 0), is weak: its Kane energy 2|p|²/m is 0.23 eV, as a mean over polarisations. The first transition at that point whose mean Kane energy is 1 eV or more lies 2.73 eV higher.", "Some polarisation reaches 1 per μm at 1.91 eV, and at 2.24 eV all of them do, a spread of 0.33 eV. The first polarisation lies at 13° from c and the last along b, 90° apart.", "Up to 9 eV, the mean ε₂, smoothed by 0.1 eV, has 6 peaks, of which the lowest in energy and the most prominent are 3.1 at 2.3 eV, 3.5 at 3.3 eV, 4.4 at 5.4 eV and 3.9 at 6.4 eV.", "Light of 589 nm lies above the direct gap, so the index there is the real part of a complex one, which we haven't tested and which can change fast with the wavelength. The mean index doesn't rise from 656 nm to 486, where it is 2.58 and 1.84, so it has no Abbe number.", "The mean indices, the absorption, its onsets and the efficiency are from n and k averaged over the three principal polarisations, whose permittivities are the eigenvalues of the complex tensor. The electronic permittivity is the mean of those eigenvalues in the static limit, and so needn't be the mean index squared. At 589 nm the three polarisations have indices of 2.13, 2.79 and 3.02, and coefficients 4πk/λ of 0.07, 2.0 and 31 per μm. The principal polarisations aren't all linear here, so their indices differ from those of linear ones, which give the birefringence. The onsets that are given for single polarisations are for linear ones, which needn't be these. Where the polarisations differ much, a real film or powder can be far from their mean, depending on its grains' size and orientation.", "Sunlight (AM1.5G) offers 16.7 mA/cm² above the band gap of 1.91 eV, of which a film 500 nm thick on a mirror, with no reflection at its front, absorbs 15.8. With only the radiative loss of a perfect absorber with that gap, a film's efficiency would be 23.4%."]}, "run_times": {"this_property": ["HSE06 single point with band energies (11 atoms, 30 k-points, bands at 4 k-points, spin-polarised): 74 s on 16 vCPUs (Intel Xeon).", "r²SCAN+U+rVV10 single point with independent-particle optics (11 atoms, 120 k-points, 60-point k-mesh for the optics, 124 bands, k·p interpolation between the k-points, spin-polarised): 99 s on 16 vCPUs (Intel Xeon).", "r²SCAN+U+rVV10 single point with independent-particle optics (11 atoms, 120 k-points, 1 k-point for the optics, 29 empty bands, spin-polarised): 1.7 min on 16 vCPUs (Intel Xeon).", "Together these used 73 vCPU-minutes."]}}